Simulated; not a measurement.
{"formula": "CaBr2·6H2O", "space_group": "P321", "property": "point defect", "of": {"defect": "interstitial H"}, "method": {"name": "r²SCAN+rVV10 supercell at one k-point, searched from several starting structures in PBEsol, corrected for its size, and set against HSE06's band edges", "program": "VASP 6.6.1, with our DFT code for the band edges and the permittivity, and pydefect 0.10.1 for the correction"}, "notes": ["Charges from +1 to −1 were calculated, in a supercell of 126 atoms whose images lie 11.2 Å apart. There, at one mean-value k-point, away from Γ, VASP relaxed 13 defect structures with PBEsol, and then, with r²SCAN+rVV10, the best at each charge that the defect held. A relaxation stops, often at its first step in the second functional, once it is predicted to gain under 4 meV more in the first or 8 meV in the second, and that gain is counted. One that runs out of steps may have up to 50 meV left. The size correction (after Kumagai and Oba) uses a static permittivity of 5.4 to 9.3 by axis.", "Only its likeliest places were calculated, so a lower one may have been missed. Only the nearest neighbours are listed, so longer bonds may be left out.", "The remaining notes are on the crystal's structure and ground state.", "The gap in r²SCAN+rVV10 is typically 20 to 30% too narrow, by our tests."], "caution": "Some of these results are doubtful; see the notes after them.", "values": {"stable_charges": null, "transition_levels": null, "formation_energy_with_fermi_level_at_valence_band_top_eV": null, "formation_energy_with_fermi_level_in_mid_gap_eV": null}, "structure": {"cell": {"a": 8.053, "c": 3.903}, "sites": [["Ca", "1a", 0, 0, 0], ["O", "3e", 0.3015, 0, 0], ["O", "3f", 0.7952, 0, 0.5], ["H", "6g", 0.0968, 0.4229, 0.0984], ["H", "6g", 0.1097, 0.7759, 0.5286], ["Br", "2d", "1/3", "2/3", 0.4447]], "relaxed_in": "r²SCAN+rVV10", "starting_structure": "a measured one from the Crystallography Open Database"}, "ground_state": {"method": "r²SCAN+rVV10", "program": "our DFT code", "energy_above_hull_meV_per_atom": 0, "magnetic_order": "none"}, "notes_on_the_results": {"notes": ["The band edges are HSE06's, by our DFT code, 5.4 eV apart. Aligned by the mean electrostatic potential, HSE06's valence-band top lies 0.44 eV below r²SCAN+rVV10's, and its conduction-band bottom 0.38 eV above r²SCAN+rVV10's, whose gap is 4.54 eV with the supercell's settings. Unless it is said below, a deep level stays put while those edges move, so its depth changes by that edge's shift.", "The defect's levels aren't settled, since at a charge of 0 a run didn't finish or didn't settle.", "The study goes on without counting those runs of the defect, so none of the numbers below is settled. As the Fermi level rises through the gap, the defect's charge goes from +1 to −1. (+1/−1) lies 2.69 eV above the valence-band top and 2.68 eV below the conduction-band bottom. It takes more than one electron at once (negative U), and there the charge 0 lies 0.22 eV higher with its hole self-trapped (and its self-interaction taken out). A missing state could only deepen the donor and acceptor levels.", "At a charge of +1, it has 1 O at 1.05 Å, and one H atom has moved 0.7 Å away from it. At a charge of −1, it has 1 H at 0.75 Å, and one H atom has moved 1.5 Å towards it.", "Formation energy, not settled: 2.23 eV with the Fermi level in mid-gap (−0.45 eV at the valence-band top and −0.44 eV at the conduction-band bottom), under the conditions of growth that favour the defect most, with a chemical potential, counted from the element at 0 K, of −0.71 eV for H, in equilibrium with H₂ gas at 1000 K and 1 bar. Under the conditions that favour it least, it costs 0.08 eV more. Where the energy is below zero, the defect would form until it had moved the Fermi level. From H₂ gas at 1000 K and 1 bar, whatever else that would form, H⁺ costs −0.45 eV with the Fermi level at the valence-band top.", "At a charge of 0 the defect can capture an electron from the conduction-band bottom, which frees 2.89 eV. Its luminescence isn't settled, since its levels aren't, so these numbers are only for information. The atoms then move, by 4.0 amu^½ Å in mass-weighted distance, and give 1.48 eV to phonons, so the emission peaks at 1.41 eV. Of that relaxation, 0.43 eV is the correction for the cell's size, mostly for the ions' polarisation beyond it. The motion and its forces are only those within the cell. By the forces that set off that motion, the phonons' mean energy is 71 meV, and so the Huang–Rhys factor is 21. That makes the band 0.76 eV wide at half its height in the cold, and 0.81 eV at 300 K. The two states' parabolas cross 0.34 eV up, which is the classical barrier to capture without light. Any error in HSE06's gap passes into these energies. This capture is at the level (0/−1), 2.48 eV above the valence-band top and 2.89 eV below the conduction-band bottom. That isn't among the levels above, since the state at a charge of 0 misses being stable by 0.22 eV where it comes nearest. In that state the hole traps itself. 90% of its orbital is on one O. The O's bond to H, of 0.97 Å, hardly changes, and its 2 bonds to Ca, of 2.27 Å, lengthen by between 0.19 and 0.35 Å. The O moves 0.24 Å relative to those neighbours.", "The remaining notes are on the crystal's structure and ground state.", "Its volume ends 5% smaller than in the measured structure from which it began. The calculation leaves out thermal and zero-point expansion."], "on_the_method": {"known_error": "This sort of defect wasn't checked systematically, but donors' levels deeper than 0.1 eV were 0.4 eV from measured ones on average, and anion vacancies' 0.6 eV; formation energies were 0.5 eV off for Schottky and Frenkel pairs, nearly all in halides, and a like calculation of neutral oxygen vacancies was 0.8 eV off."}}, "run_times": {"this_property": ["Our DFT code, r²SCAN single point, 2 runs (21 atoms): 8 s (45 k-points) and 10 s (250 k-points) on 4 vCPUs (AMD EPYC).", "Our DFT code, r²SCAN single point with band energies (21 atoms, 45 k-points, bands at 71 k-points): 7 s on 16 vCPUs (AMD EPYC).", "Our DFT code, r²SCAN single point with band energies (21 atoms, 45 k-points, bands at 4 k-points): 9 s on 4 vCPUs (AMD EPYC).", "Our DFT code, HSE06 single point (21 atoms, 36 k-points): 20 s on 16 vCPUs (Intel Xeon).", "Our DFT code, r²SCAN single point with band energies (21 atoms, 128 k-points, bands at 4 k-points): 12 s on 4 vCPUs (AMD EPYC).", "Our DFT code, r²SCAN DFPT Γ-point phonons, permittivity and Born charges with their ground state (21 atoms, 45 k-points, further k-points of its own for the field's response): 29 s on 16 vCPUs (AMD EPYC).", "pydefect, finite-size charge corrections, 22 runs: 2 to 4 s each on 4 vCPUs, summing to 65 s.", "Its runs, timed or not, include those on the perfect crystal, and any on an element, but not those behind its hull of competing phases."]}}